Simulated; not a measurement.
{"formula": "Ba5Mg4Au4", "space_group": "I4/m", "property": "plasma frequency and Fermi velocity", "method": {"name": "r²SCAN", "program": "The DFT code and BoltzTraP2 26.3.1", "known_error": "In our tests on 28 metals, its plasma frequencies missed the measured ones by 13% in the median and were mostly too high, most of all in the magnets Fe and FeSn, at 1.7 and 2.6 times the measured."}, "notes": ["BoltzTraP2 interpolated the bands from 1498 irreducible k-points. The sums over the Fermi surface are at 300 K, without spin–orbit coupling. The plasma frequency is Drude's, unscreened. All electrons are taken to have one mean free path λ, which isn't calculated. Correlations that make electrons heavier are left out."], "structure": {"cell": {"a": 12.963, "c": 4.763}, "sites": [["Ba", "2a", 0, 0, 0], ["Ba", "8h", 0.2941, 0.3674, 0], ["Mg", "8h", 0.0997, 0.5674, 0], ["Au", "8h", 0.0507, 0.276, 0]], "relaxed_in": "r²SCAN", "starting_structure": "a calculated one from the Alexandria database"}, "values": {"plasma_frequency_eV": 2.94, "rms_fermi_velocity_1e5_m_per_s": 3.75, "resistivity_times_mean_free_path_1e-16_ohm_m2": 22.8, "lowest_plasma_frequency_eV": 2.57, "highest_plasma_frequency_eV": 3.55, "resistivity_times_mean_free_path_along_best_axis_1e-16_ohm_m2": 16.7, "resistivity_times_mean_free_path_along_worst_axis_1e-16_ohm_m2": 27.8}, "ground_state": {"method": "r²SCAN", "program": "dft", "energy_above_hull_meV_per_atom": 32, "magnetic_order": "none"}, "notes_on_the_results": {"notes": ["The plasma frequency is 2.57 eV in the ab plane and 3.55 along c, with a root mean square of 2.94. On their own k-mesh, these sums have 0.72 states per eV and atom at the Fermi level.", "The resistivity times λ is 27.8 × 10⁻¹⁶ Ω m² in the ab plane and 16.7 along c, with a harmonic mean of 22.8."]}, "run_times": {"this_property": ["r²SCAN single point with band energies, 10 runs (13 atoms, 135 k-points): from 10 s (bands at 31 k-points) to 44 s (bands at 749 k-points) on 16 vCPUs, summing to 5.5 min.", "BoltzTraP2, band interpolation and Boltzmann transport, 5 runs (13 atoms, 10 bands): from 3 s (31 irreducible k-points) to 12 s (1,498 irreducible k-points) on 4 vCPUs (AMD EPYC), summing to 26 s.", "Together these used 89 vCPU-minutes."]}}